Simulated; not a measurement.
{"formula": "Be2Sn2As3P", "space_group": "C2", "property": "doping limits", "method": {"name": "r²SCAN supercells of the charged native defects, at one k-point, corrected for their size, and set against HSE06's band edges", "program": "VASP 6.6.1, with our DFT code for the band edges and the permittivity, and pydefect 0.10.1 for the correction", "known_error": "Where two crystals' limits differed by 0.75 eV or more, the one with the lower value had reached the higher measured carrier density in 26 of 26 p-type pairs, mostly against three oxides, and 36 of 47 n-type ones, and in wide gaps the limits can be too hopeful by 0.7 eV or more."}, "notes": ["The limits are from vacancies of Be, Sn, As and P; interstitial Be, Sn, As and P; the antisites P on Be, P on Sn, As on Be, As on Sn, Be on P, Be on As, Sn on Be, Be on Sn, Sn on P and Sn on As. Net charges are in brackets, with any spin. With its electrons paired, each is taken at its usual charges, or, if it has none, at growing charges of both signs, up to one that is too great for it, and beyond 4 only as far as its ions' full charges lead. Unpaired electrons are tried where one of those states has a level for them. A listed state needn't be the defect's stable one anywhere in the gap, and at a high charge may include carriers that the host traps beside it. The supercell has 48 atoms, and its images lie 10.4 Å apart. There, at one mean-value k-point, away from Γ, VASP relaxed 133 defect structures with PBEsol, and then, with r²SCAN, each defect's best at each charge that it held. A relaxation stops, often at its first step in the second functional, once it is predicted to gain under 4 meV more in the first or 8 meV in the second, and that gain is counted. One that runs out of steps may have up to 50 meV left. The size correction (after Kumagai and Oba) uses a static permittivity of 12.8 to 13.1 by axis.", "A limit is the Fermi level at which the first of these native defects costs nothing, and says nothing of whether a dopant dissolves or is shallow."], "caution": "Some of these results are doubtful; see the notes after them.", "values": {"host_band_gap_eV": 1.36, "p_type_limit_above_valence_band_eV": -0.2, "n_type_limit_below_conduction_band_eV": 0.06, "growth_for_these_limits": "the best for each doping"}, "structure": {"cell": {"a": 12.473, "b": 5.562, "c": 5.561, "beta": 116.28}, "sites": [["Be", "4c", 0.1214, 0, 0.3804], ["Sn", "4c", 0.1241, 0.4876, 0.87], ["As", "2a", 0, 0.7955, 0], ["As", "4c", 0.2499, 0.7439, 0.6952], ["P", "2b", 0, 0.1954, 0.5]], "relaxed_in": "r²SCAN", "starting_structure": "a calculated one from the Open Quantum Materials Database"}, "ground_state": {"method": "r²SCAN", "program": "our DFT code", "energy_above_hull_meV_per_atom": 3, "magnetic_order": "none"}, "notes_on_the_results": {"notes": ["Aligned by the mean electrostatic potential, HSE06's valence-band top lies 0.21 eV below r²SCAN's, and its conduction-band bottom 0.16 eV above r²SCAN's, whose gap is 0.99 eV with the supercell's settings. These values leave out spin–orbit coupling, which narrows the ground state's gap by 0.09 eV. The chemical potentials are bounded by the crystal's competing phases, calculated in our DFT code with r²SCAN at 0 K. Any lower form of its own formula is ignored. These energies put the crystal 3 meV per atom above its competing phases of other formulas, which is within the functional's error, so it is taken as level with them, which narrows the chemical potentials' range or fixes them.", "p-type limit: −0.20 eV, counted from the valence-band top into the gap, and so inside the band. Only with the Fermi level there would Sn on Be (2+) cost nothing. By HSE06's edges that is too near the edge to tell whether p-type doping is hindered. This is with chemical potentials, counted from the elements at 0 K, of −0.23 eV for Be, 0.00 eV for Sn, −0.39 eV for As and −0.49 eV for P, in equilibrium with elemental Sn, solid BeP₂ from the Materials Project, solid BeSnAs₂ from the Materials Project and solid Be₃P₂ (structure by analogy). The limit depends on how stable solid Be₃P₂ really is, for which only a predicted structure was used.", "In that growth, with the Fermi level at the valence-band top, the formation energies, in the order in which the donors would pin it, are 0.39 eV for Sn on Be (2+), 2.06 eV for P on Be (3+), 2.06 eV for As on Be (3+), 1.44 eV for interstitial Be (2+), 1.03 eV for As on Sn (+), 2.08 eV for As on Be (2+, spin 1/2), 1.14 eV for the As vacancy (+), 1.15 eV for the P vacancy (+), 1.16 eV for P on Sn (+), 2.35 eV for P on Be (2+, spin 1/2), 3.80 eV for Be on As (3+), 3.85 eV for interstitial As (3+), 3.87 eV for interstitial P (3+), 4.12 eV for Be on P (3+), 3.10 eV for Be on As (2+, spin 1/2), 3.62 eV for interstitial P (2+, spin 1/2), 3.77 eV for interstitial As (2+, spin 1/2), 4.05 eV for interstitial Sn (2+), 2.38 eV for Be on P (+), 2.46 eV for As on Be (+), 2.47 eV for Be on As (+), 2.93 eV for interstitial P (+), 2.95 eV for P on Be (+) and 3.16 eV for interstitial As (+). Where a defect costs more at a greater charge, by these energies it never takes that charge with the Fermi level in the gap. Sn on Be (2+) has 1 P at 2.48 Å and 3 As at 2.56 Å, where Be had 1 P at 2.19 Å and 3 As at 2.28 Å.", "n-type limit: 0.06 eV, counted from the conduction-band bottom into the gap. With the Fermi level there, Be on Sn (2−) costs nothing. By HSE06's edges that is too near the edge to tell whether n-type doping is hindered. This is with chemical potentials, counted from the elements at 0 K, of −0.70 eV for Be, 0.00 eV for Sn, −0.15 eV for As and −0.25 eV for P, in equilibrium with elemental Sn, solid BeP₂ from the Materials Project, solid BeSnAs₂ from the Materials Project and solid SnAs (structure by analogy). The limit depends on how stable solid SnAs really is, for which only a predicted structure was used.", "In that growth, with the Fermi level at the conduction-band bottom, the formation energies, in the order in which the acceptors would pin it, are −0.12 eV for Be on Sn (2−), 0.36 eV for the Be vacancy (2−), 2.34 eV for the Sn vacancy (4−), 2.24 eV for the Sn vacancy (3−, spin 1/2), 2.30 eV for the As vacancy (3−), 0.79 eV for Sn on As (−), 0.86 eV for Sn on P (−), 3.47 eV for interstitial P (3−), 3.53 eV for Be on P (3−), 2.36 eV for the Sn vacancy (2−, spin 1), 3.61 eV for Be on As (3−), 3.73 eV for interstitial As (3−), 1.28 eV for the P vacancy (−), 1.29 eV for the As vacancy (−), 2.87 eV for Be on P (2−, spin 1/2), 2.92 eV for Be on As (2−, spin 1/2), 3.04 eV for interstitial P (2−, spin 1/2), 3.43 eV for interstitial As (2−, spin 1/2), 2.69 eV for interstitial P (−), 2.85 eV for the Sn vacancy (−, spin 3/2), 2.92 eV for Be on P (−, spin 1), 2.94 eV for interstitial As (−) and 3.04 eV for Be on As (−). Where a defect costs more at a greater charge, by these energies it never takes that charge with the Fermi level in the gap. Be on Sn (2−) has 1 P at 2.24 Å and 3 As at 2.32 to 2.35 Å, where Sn had 1 P at 2.54 Å and 3 As at 2.61 Å.", "The P vacancy (3+), the P vacancy (2+), the As vacancy (3+), the As vacancy (2+), interstitial Sn (4+), interstitial Sn (3+), Be on P (5+), Be on P (2+), Be on P (4+), Be on As (5+) and Be on As (4+) are left out, since each doesn't hold that charge here, and takes electrons from the valence band or from distant atoms. The P vacancy (3−), the P vacancy (2−), the As vacancy (2−) and the As vacancy (4−) are left out, since each doesn't hold that charge here, and gives electrons to the conduction band or to distant atoms. Whether a defect holds a charge was tested only in PBEsol or r²SCAN, so a state that is left out might be held with the Fermi level between r²SCAN's band edge and HSE06's. Both limits lie beyond r²SCAN's own band edges, so such a state could pin the Fermi level sooner. A hole or an electron in a wide orbital that is made of a band's own states is taken to move with that band's edge from r²SCAN to HSE06. The formation energies above include that change, which is 0.21 eV for interstitial P (2+, spin 1/2), 0.21 eV for interstitial As (2+, spin 1/2), 0.42 eV for Be on P (3+), 0.42 eV for Be on As (3+), 0.21 eV for Be on As (2+, spin 1/2), 0.31 eV for the As vacancy (3−), 0.16 eV for interstitial As (2−, spin 1/2), 0.31 eV for Be on P (3−) and 0.31 eV for Be on As (3−).", "The remaining notes are on the crystal's structure and ground state.", "At its size, the gap in r²SCAN is typically 20 to 40% too narrow, by our tests, and can be under half the real one."]}, "run_times": {"this_property": ["Our DFT code, r²SCAN single point (8 atoms, 48 k-points): 5 s on 4 vCPUs (AMD EPYC 9R45).", "Our DFT code, HSE06 single point with band energies (8 atoms, 5×5×5 k-mesh, bands at 3 k-points): 2.9 min on 16 vCPUs (AMD EPYC).", "Our DFT code, r²SCAN single point with band energies (8 atoms, 135 k-points, bands at 4 k-points): 10 s on 4 vCPUs (Intel Xeon 6975P-C).", "Our DFT code, r²SCAN DFPT Γ-point phonons, permittivity and Born charges with their ground state (8 atoms, 128 k-points, 432-point k-mesh for the density and further k-points of its own for the field's response): 55 s on 16 vCPUs (AMD EPYC).", "pydefect, finite-size charge corrections, 184 runs: 2 to 3 s each on 4 vCPUs, summing to 6.5 min.", "Its runs, timed or not, include those on the perfect crystal, and any on an element, but not those behind its hull of competing phases."]}}